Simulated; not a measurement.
{"formula": "La2PdAu3In4", "space_group": "P-4m2", "property": "plasma frequency and Fermi velocity", "method": {"name": "r²SCAN", "program": "The DFT code and BoltzTraP2 26.3.1", "known_error": "In our tests on 28 metals, its plasma frequencies missed the measured ones by 13% in the median and were mostly too high, most of all in the magnets Fe and FeSn, at 1.7 and 2.6 times the measured."}, "notes": ["BoltzTraP2 interpolated the bands from 1440 irreducible k-points. The sums over the Fermi surface are at 300 K, without spin–orbit coupling. The plasma frequency is Drude's, unscreened. All electrons are taken to have one mean free path λ, which isn't calculated. Correlations that make electrons heavier are left out."], "values": {"plasma_frequency_eV": 4.4, "rms_fermi_velocity_1e5_m_per_s": 5.58, "resistivity_times_mean_free_path_1e-16_ohm_m2": 14.9, "lowest_plasma_frequency_eV": 3.82, "highest_plasma_frequency_eV": 4.67, "resistivity_times_mean_free_path_along_best_axis_1e-16_ohm_m2": 12.8, "resistivity_times_mean_free_path_along_worst_axis_1e-16_ohm_m2": 22.6}, "structure": {"cell": {"a": 4.603, "c": 11.262}, "sites": [["La", "2g", 0, 0.5, 0.2422], ["Pd", "1a", 0, 0, 0], ["Au", "1b", 0.5, 0.5, 0], ["Au", "2g", 0, 0.5, 0.6393], ["In", "1c", 0.5, 0.5, 0.5], ["In", "1d", 0, 0, 0.5], ["In", "2g", 0, 0.5, 0.876]], "relaxed_in": "r²SCAN", "starting_structure": "a calculated one from the Alexandria database"}, "ground_state": {"method": "r²SCAN", "program": "dft", "energy_above_hull_meV_per_atom": 35, "magnetic_order": "none"}, "notes_on_the_results": {"notes": ["The plasma frequency is 4.67 eV in the ab plane and 3.82 along c, with a root mean square of 4.40. On their own k-mesh, these sums have 0.57 states per eV and atom at the Fermi level.", "The resistivity times λ is 12.8 × 10⁻¹⁶ Ω m² in the ab plane and 22.6 along c, with a harmonic mean of 14.9."]}, "run_times": {"this_property": ["r²SCAN single point with band energies (10 atoms, 196 k-points, bands at 40 k-points): 30 s on 4 vCPUs (AMD EPYC).", "r²SCAN single point with band energies, 9 runs (10 atoms, 196 k-points): from 14 s (bands at 92 k-points) to 46 s (bands at 320 k-points) on 16 vCPUs (AMD EPYC), summing to 5.1 min.", "BoltzTraP2, band interpolation and Boltzmann transport, 5 runs (10 atoms): from 5 s (7 bands, 40 irreducible k-points) to 25 s (8 bands, 1,440 irreducible k-points) on 4 vCPUs (AMD EPYC), summing to 56 s.", "Together these used 88 vCPU-minutes."]}}